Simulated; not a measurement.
{"formula": "Cs3Tb2US6", "space_group": "C2/m", "property": "magnetic ground state among collinear orders", "method": {"name": "r²SCAN+rVV10", "program": "our DFT code", "known_error": "On compounds of Ce, Yb and the actinides in our tests, it told rightly whether a magnet has a net moment or is an antiferromagnet in 29 of 41, and gave moments to 30 of 43 that have no magnetic order. Its competing phases and elements may have used any of our builds. Put on one zero, their energies agreed within 0.13 meV per atom in nine of ten, but about one magnetic run in fifty ended in another state."}, "notes": ["The moments are spins alone, and a site's is that within a sphere whose radius is about 0.4 of its atom's shortest bond.", "The values with spin–orbit coupling rest on a further run, with no atom moved and the spins started along c. All the others leave it out. That run, and the one without it on the same k-points, are VASP's in r²SCAN, since our DFT code can't add it with our PAW files that hold 4f electrons in the core. VASP's hold them there too. A small change in an actinide's spin doesn't show that the coupling matters little.", "The polarisation is averaged over about 0.1 eV.", "Tb is calculated as trivalent, with its 4f electrons held in the core, so their moment and levels are left out. Its PAW file is pslibrary's, regenerated with an added f projector that was set by agreement with VASP.", "A partly filled 5f shell has several states in r²SCAN, and a calculation can end in one that is up to 0.1 eV per atom above the lowest, with another gap and another ranking of the magnetic orders.", "The moments on uranium are the spins alone, without the orbital moment, which opposes the spin and is usually as large or larger. The real moments on uranium, and their order, may be quite different, or they may vanish.", "The ground state's values with spin–orbit coupling are our DFT code's without it, plus the changes that VASP finds in r²SCAN, since our DFT code can't add it with our PAW files that hold 4f electrons in the core.", "r²SCAN+rVV10 can give a metal moments that are too large, or that the real one lacks, and can choose the wrong order."], "caution": "Some of these results are doubtful; see the notes after them.", "values": {"magnetic_order_without_4f_moments": "ferromagnetic", "kind_of_order_is_decided_in_this_method": false, "net_moment_without_4f_moments_μB_per_formula_unit": 3.0, "magnetisation_without_4f_moments_T": 0.099, "site_moments_without_4f_moments_μB": {"U": 2.59}, "with_spin_orbit": {"sizes_of_spin_moments_without_4f_moments_μB": {"U": 2.43}, "net_spin_moment_without_4f_moments_μB_per_formula_unit": 2.9}, "without_it_on_the_same_k_points": {"sizes_of_spin_moments_without_4f_moments_μB": {"U": 2.57}, "net_spin_moment_without_4f_moments_μB_per_formula_unit": 3.0}, "list_of_orders": [{"order": "parallel spins", "energy_meV_per_magnetic_atom": 0}, {"order": "spins opposed in 2/3 of the U–U pairs at 7.12 Å and none at 8.38 Å", "energy_meV_per_magnetic_atom": 0.3}, {"order": "spins opposed in 2/3 of the U–U pairs at 7.12 Å and all at 8.38 Å", "energy_meV_per_magnetic_atom": 0.8}, {"order": "spins opposed in none of the U–U pairs at 7.12 Å and all at 8.38 Å", "energy_meV_per_magnetic_atom": 0.9}]}, "structure": {"cell": {"a": 7.121, "b": 12.334, "c": 8.377, "beta": 106.46}, "sites": [["Cs", "2a", 0, 0, 0], ["Cs", "4g", 0, 0.3335, 0], ["Tb", "4h", 0, 0.1667, 0.5], ["U", "2d", 0, 0.5, 0.5], ["S", "4i", 0.2226, 0, 0.6846], ["S", "8j", 0.2311, 0.3306, 0.6848]], "relaxed_in": "r²SCAN+rVV10", "starting_structure": "a calculated one from the Alexandria database"}, "ground_state": {"method": "r²SCAN+rVV10", "program": "our DFT code", "energy_above_hull_meV_per_atom": 6}, "notes_on_the_results": {"notes": ["By their coarse meshes of k-points, the list's energies can be several meV off.", "The magnetic order is undecided, since the lowest states are too close to rank with confidence. One of them has opposed spins and no net moment, and the values are for another.", "This is the lowest state found from eight collinear starts. The list's distances and energies, per U, are from rougher runs with fewer k-points, on the structure relaxed from parallel spins. With the full k-points, and relaxed only where that promised a gain, the best other state lies 0.4 meV per U higher. The list leaves out further states, from +33 up.", "The minority spin has a gap of 2.65 eV, with the Fermi level within 0.05 eV of its upper edge. r²SCAN puts the filled 5f levels of uranium too high and the empty ones too low, which can close a gap, and then makes its magnetic order and spin polarisation unreliable.", "The ground state's bands, in r²SCAN+rVV10, touch or overlap only slightly, and that functional can close a real gap."]}}